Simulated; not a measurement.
{"material": "amorphous Sb₃₄Te₆₆", "nominal_atomic_percent": {"Sb": 34.0, "Te": 66.0}, "how_its_cells_were_made": "A learned potential (a NEP) cooled 6 melts of about 100 atoms (starting temperature 1200 K) at 0.7 to 6.3 K/ps, under 0.3 GPa, and another, PET-MAD, annealed them. VASP, in r²SCAN+rVV10 without spin, then relaxed each glass's atoms and volume at 0 K. The melts were cooled under a load, which was chosen to bring six trial glasses near their measured densities. So fast a quench leaves more disorder than a real glass has, and the composition may really crystallise or unmix.", "cell": "Number 3 of 6. One cell's values scatter about the glass's.", "atoms_in_the_cell": {"Sb": 34, "Te": 66}, "structure": {"method": "A learned potential's quench, last relaxed in r²SCAN+rVV10 by our DFT code.", "cubic_cell_side_angstrom": 15.237, "positions_angstrom": {"Sb": [[7.76, 1.63, 4.73], [13.54, 0.15, 5.87], [1.57, 4.3, 12.64], [15.19, 11.2, 10.58], [8.65, 12.64, 1.95], [7.68, 9.75, 13.77], [8.58, 1.08, 9.82], [15.08, 11.22, 5.63], [4.9, 5.27, 14.91], [3.82, 14.47, 1.41], [4.24, 14.46, 6.19], [8.67, 3.66, 13.55], [1.22, 3.07, 4.84], [8.43, 5.07, 9.21], [14.75, 11.38, 1.48], [4.26, 7.99, 3.1], [1.03, 7.34, 0.4], [3.25, 11.3, 13.59], [14.07, 1.84, 13.99], [9.41, 1.66, 2.21], [3.33, 6.27, 7.45], [0.09, 2.62, 8.93], [12.32, 7.31, 5.57], [9.46, 14.26, 13.38], [12.14, 4.69, 0.89], [12.54, 7.43, 9.57], [11.42, 10.72, 8.14], [8.33, 9.21, 5.12], [6.83, 8.48, 10.0], [4.28, 9.88, 6.91], [8.5, 6.12, 1.96], [2.82, 14.86, 11.93], [5.09, 2.99, 11.14], [8.27, 13.3, 6.67]], "Te": [[11.34, 2.02, 14.68], [14.47, 6.18, 4.1], [0.59, 9.41, 12.73], [5.31, 9.22, 12.31], [5.53, 13.16, 13.99], [0.41, 13.32, 3.74], [12.16, 4.89, 7.04], [9.4, 12.43, 9.48], [14.31, 13.08, 12.5], [6.59, 14.28, 4.33], [6.27, 7.65, 0.5], [6.51, 5.3, 12.41], [7.2, 3.34, 0.82], [5.82, 14.42, 8.67], [13.86, 13.0, 7.5], [12.4, 10.02, 10.84], [14.75, 0.53, 1.37], [10.18, 3.33, 10.61], [14.11, 8.54, 7.46], [9.44, 4.59, 6.62], [3.64, 0.81, 9.4], [9.99, 8.29, 7.98], [6.87, 10.87, 8.56], [2.65, 12.22, 7.22], [2.56, 1.68, 2.2], [10.07, 6.25, 14.76], [2.64, 5.69, 2.07], [3.01, 12.1, 10.89], [13.7, 3.92, 10.98], [6.21, 6.15, 4.36], [1.03, 0.71, 6.36], [3.98, 3.03, 5.96], [9.13, 8.54, 11.68], [6.12, 6.96, 7.03], [11.0, 14.43, 10.89], [3.15, 12.85, 3.64], [13.52, 7.31, 1.76], [6.67, 2.98, 8.51], [14.72, 6.47, 11.42], [7.52, 12.38, 12.15], [9.82, 0.42, 6.37], [0.18, 15.13, 10.94], [0.25, 4.78, 7.06], [3.19, 8.53, 9.24], [2.05, 9.78, 1.49], [12.54, 13.71, 0.86], [15.19, 4.15, 15.1], [13.09, 10.45, 3.68], [7.32, 1.05, 12.43], [2.39, 8.28, 5.32], [4.89, 2.88, 3.32], [13.57, 9.96, 14.27], [13.73, 2.38, 3.19], [9.7, 8.68, 2.72], [1.7, 13.58, 14.87], [5.98, 11.53, 1.23], [12.76, 1.55, 8.2], [10.02, 11.54, 5.27], [10.64, 4.44, 3.3], [3.04, 6.66, 13.21], [7.72, 14.99, 0.76], [10.37, 11.73, 15.04], [5.95, 10.52, 4.09], [2.96, 4.41, 9.82], [3.49, 2.36, 13.61], [11.16, 14.46, 3.13]]}}, "density": {"method": "The volume that VASP's r²SCAN+rVV10 gave after the learned potential's quench.", "known_error": "It was about 4% under the measured density in 32 chalcogenide glasses and films.", "g_per_cm3": 5.9}, "thermal_conductivity": {"method": "Calculated by the harmonic theory of Allen and Feldman, in r²SCAN+rVV10 without spin, by our plane-wave PAW DFT code. That relaxed the cell's atoms again at its volume, to 0.003 eV/Å, and found its force constants by perturbation theory, at 300 eV and Γ. They were interpolated to 4×4×4 wavevectors, with the long-ranged forces of the Born charges. A mode's diffusivity sums its couplings to the others by the heat flux, and we gave that sum's delta function a Gaussian's standard deviation of 0.26 meV, which is four spacings of the lower half of the modes. The modes have Bose–Einstein statistics, and the structure is frozen at every temperature. Anharmonicity, the long free paths of sound waves, any electrons' heat and a film's interfaces are left out.", "known_error": "It usually reads low, and it failed its check on changes. For about 35 chalcogenide glasses and films at room temperature, it gave a median of about 0.75 of the measured value, and 0.6 to 1.15 for eight in ten. Most bulk selenides read about 0.7, as did Ge₂Sb₂Te₅, the best-measured film, while one laboratory's films and two Te-rich glasses mostly read high. It followed the changes among bulk Ge–Ga–Se glasses, but among like tellurides it did worse than assuming none. Other temperatures are unchecked, and many such glasses soften or crystallise below 600 K.", "at_300_k_w_per_m_k": 0.181, "along_x_y_and_z_at_300_k_w_per_m_k": [0.18, 0.187, 0.175], "by_temperature_w_per_m_k": {"100 K": 0.169, "150 K": 0.176, "200 K": 0.179, "250 K": 0.18, "300 K": 0.181, "400 K": 0.182, "500 K": 0.182, "600 K": 0.182}}, "dielectric_response": {"method": "Perturbation theory in r²SCAN+rVV10 by our DFT code, on one shifted k-point, with the ions' part from the harmonic modes at Γ. One soft mode can dominate that part in a cell.", "known_error": "These weren't checked against measurements, and defect levels in a quenched cell's gap can inflate them. In 99 chalcogenide cells the electronic constant was a median 6% above that of a method in VASP, and the static one 9%. In this cell, the program warned that the k-points may be too few for this response.", "electronic_dielectric_constant": 23.6, "static_dielectric_constant": 78.5, "mean_born_charges_e": {"Sb": 4.06, "Te": -2.09}}, "notes_on_the_results": {"remarks": ["4 of the 6 melts showed Bragg peaks at first, and ended amorphous only when cooled again, faster."]}, "run_times": ["r²SCAN+rVV10 relaxation, perturbation theory with a field and Allen–Feldman sums in our DFT code (100 atoms): 3,105 s on 16 vCPUs (AMD EPYC)."]}